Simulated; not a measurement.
{"formula": "La4Au3Sb8", "space_group": "P-4m2", "property": "optical response and colour of a metal", "method": {"name": "r²SCAN+rVV10", "program": "dft", "known_error": "In our tests on 21 metals, its reflectance near 633 nm missed the measured one by 4 percentage points in the median, but by 19 to 28 in copper, TiN and AuAl₂, and in an earlier test by 38 in VN."}, "notes": ["The spectrum is that of independent particles, without local fields or spin–orbit coupling. The free electrons' damping isn't calculated, but taken as 0.1 eV. The transitions between bands are smeared by 0.1 eV, and their lifetimes, which would smooth peaks and dips, are left out.", "A reflectance is a flat surface's at normal incidence, and the colour is that of its mirror reflection in daylight. They and ε are means over polarisations. The film is free-standing and has that mean ε, and the sunlight is AM1.5G. The sphere is far smaller than the wavelength, and a value for a range is a mean over photon energy. The dip is the lowest clear local minimum from 390 to 750 nm, and its place is only rough.", "r²SCAN+rVV10 puts the filled d bands of Au too high, so any transitions from them begin too low, in a true metal by some tenths of an eV. r²SCAN+rVV10 misplaces the f levels of La, so the transitions from or to them are unreliable.", "The lowest plasmon is taken as the first energy at which ε₁ rises through zero with an ε₂ under 2, or under 5 if that zero is sharp. The strongest peak of energy loss can lie far higher. Over 8 eV ε₁ often grazes zero, so the plasmon can be many eV wide, and another zero could have counted. Its energy hasn't been tested against measurement."], "values": {"unscreened_plasma_energy_of_free_electrons_eV": 4.12, "least_unscreened_plasma_energy_over_polarisations_eV": 1.11, "polarisation_of_plasmon_and_onset": "across c", "lowest_plasmon_eV": 13.31, "interband_onset_eV": null, "reflectance_percent": {"450 nm": 50, "550 nm": 50, "633 nm": 47, "650 nm": 46}, "permittivity_at_633_nm": {"ε1": 7.3, "ε2": 17}, "dip_in_reflectance": {"wavelength_nm": 740, "reflectance_percent": 44}, "interband_ε2": {"0.5 eV": 35, "0.75 eV": 28, "1 eV": 18, "1.25 eV": 14, "1.5 eV": 12, "2 eV": 17, "3 eV": 14, "5 eV": 7.4}, "colour_CIELAB": {"L*": 76, "a*": -3, "b*": 0, "C*": 3}, "sunlight_absorbed_by_an_opaque_piece_percent": 45, "daylight_through_a_10_nm_film_percent": 25, "width_of_hyperbolic_range_eV": 0.0, "absorption_of_a_small_sphere_in_water_um2_per_um3": {"400 to 700 nm": 14, "700 to 1350 nm": 7.2}, "mean_interband_ε2_from_800_to_2500_nm": 20}, "structure": {"cell": {"a": 4.458, "c": 20.639}, "sites": [["La", "2g", 0, 0.5, 0.1293], ["La", "2g", 0, 0.5, 0.6179], ["Au", "1a", 0, 0, 0], ["Au", "1b", 0.5, 0.5, 0], ["Au", "1c", 0.5, 0.5, 0.5], ["Sb", "2e", 0, 0, 0.2548], ["Sb", "2f", 0.5, 0.5, 0.2559], ["Sb", "2g", 0, 0.5, 0.4266], ["Sb", "2g", 0, 0.5, 0.914]], "relaxed_in": "r²SCAN+rVV10", "starting_structure": "a calculated one from the Alexandria database"}, "ground_state": {"method": "r²SCAN+rVV10", "program": "dft", "energy_above_hull_meV_per_atom": 26, "magnetic_order": "none"}, "notes_on_the_results": {"notes": ["The free electrons' plasma energy is 4.12 eV (5.0 across c and 1.1 along c). The plasmon is given for light polarised across c, where the crystal conducts best. That polarisation's ε₁ first rises through zero at 1.60 eV, but with an ε₂ of 13 that is too damped to count as a plasmon. The lowest zero that is sharp, or has little loss, is the plasmon at 13.31 eV.", "Up to 8 eV, the mean ε₂ of the transitions between bands has a local peak of 18 at 2.2 eV. For light polarised across c, the ε₂ of the transitions between bands is already over 1 at 0.3 eV, the lowest energy that is looked at, so no onset is given. A clear window, in which it stays under 1 just above the plasmon, is looked for only where the plasmon lies under 5 eV.", "At 633 nm, depending on the polarisation, it reflects 48% across c and 44% along c, a contrast of 5 points by the unrounded values.", "Between 0.5 and 5 eV, a small sphere of it in water absorbs with its most prominent peak at 1.55 eV, where its cross-section for each volume is 10 μm² per μm³ and ε is −1.4 + 13i for the polarisation that absorbs most. By 5 eV that cross-section has risen further, to 70. The sphere's plasmon needs ε₁ near −3.5 and a small ε₂.", "From 2.29 eV to 3.73 eV, ε₁ is negative for one polarisation and positive for another, and that is the widest of several such stretches. But to count as hyperbolic it has to be larger in size than ε₂ in both, and no such range is 0.05 eV wide. Within that stretch it comes nearest at 2.56 eV, where ε is −3.1 + 15i across c and 7.7 + 17i along c."]}, "run_times": {"this_property": ["r²SCAN+rVV10 single point with independent-particle optics (15 atoms, 196 k-points, 98-point k-mesh for the optics, 273 bands, k·p interpolation between the k-points): 2.1 min on 16 vCPUs (Intel Xeon)."]}}